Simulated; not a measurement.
{"what": "Modifying a surface, as before an etch: Se replaced by O, on a monolayer of WSe₂", "coverage": "16 exchanges in the cell, which is 10.6 per nm², or 1 for each (1×1) cell of the unreconstructed face", "series": "The coverage changes, through 1, 4, 8, 12 and 16 in the cell.", "method": "Plane-wave PAW DFT in our DFT code, with a smooth cutoff centred on 570 eV, a Γ-centred 3×3 mesh, a dipole correction, and Gaussian smearing of 0.02 eV, extrapolated to zero. Slabs and gases were relaxed in r²SCAN+rVV10. RPBE, rev-vdW-DF2 and HSE06 are single points on the r²SCAN+rVV10 structures and lattice, and of those only rev-vdW-DF2 has dispersion. The cell keeps the untreated lattice, so a modified layer can be strained. Energies have no zero-point, thermal or spin–orbit terms, and none is a barrier. Each slab's energy had a search for lower electronic states, spin-polarised ones included (a lighter one in HSE06). Each gas is the lowest of a few shapes, in each functional's own lowest spin, which needn't be the measured ground state.", "starting_surface": "W₁₆Se₃₂, over 150.9 Å². The sheet has the bulk crystal's lattice, and its lowest plane of atoms is held.", "search": "Basin hopping with short anneals, on the learned potential PET-MAD-S (1.6), which has no spin, tried 28,695 structures, with the added atoms on the surface, in its bonds and beneath it. The lowest structures on like materials were also tried here, first on a learned potential. The surface's own atoms could move, but none was added or lost beyond the exchange, which fixes only the net composition. A structure didn't count if a molecule had come off, if two like added atoms had bonded, if one lay among the held atoms, or if it stood over 6 Å above the starting top. DFT calculated 17 of them and relaxed 12, with PET-MAD-S choosing the optimiser's steps. The lowest in this cell needn't be the real surface's form, nor one that it can reach.", "known_errors": "This surface's values haven't been checked against measurements. On elemental metals, r²SCAN+rVV10 overbound 14 measured adatoms by a mean 12% of their bonds (0.41 eV), and RPBE erred by 5%. Against nine measured enthalpies of reactions among main-group gases, the bare electronic energies were off by a mean 2% (0.16 eV) in r²SCAN+rVV10, 8% in RPBE, 5% in rev-vdW-DF2 and 2% in HSE06. Against four of tungsten's fluorides, which also lack spin–orbit coupling, r²SCAN+rVV10 overbound by a mean 7% (0.9 eV). Removal energies haven't been checked against measurements, and aren't etch rates. They can jump by several eV between coverages, with how well the hole heals. Of about 1,600 whose remaining atoms another calculation also reached, a fifth were over 10% lower with the rest in its lowest known form. RPBE's removal energies can be far below the others'. In one test each on Si, TiN and HfO₂, relaxing the slabs in RPBE at its own volume raised them by 1, 5 and 19% (up to 0.65 eV), which closed under a fifth of that difference. A second search, twice as hard and from another seed, ended over 0.05 eV a cell above or below the first in 3 of 78 plain overlayers, and in 33 of 76 rebuilt layers. Those 33 differed by a median 3% of the mean reaction energy (0.04 eV), and four by over 10%. On the same structures and one k-point, VASP differed from our DFT code by a mean 0.7% in both 173 reaction energies (0.01 eV) and 100 removal energies (0.03 eV).", "lowest_structure_in_r²SCAN+rVV10": "The added atoms lie on the surface, and break none of its back bonds. Its top atoms all lie about 1.6 Å to the side of the Se atoms' starting places, and its shortest W–W distance is 2.66 Å, against 3.30 at first, so this is another phase of the sheet. With O in Se's places it lies 0.42 eV a cell higher in r²SCAN+rVV10 (1% of the first reaction's size), but 1.58 lower in RPBE (6%) and 0.97 lower in rev-vdW-DF2 (3%), and in r²SCAN+rVV10 the vacuum level rises by 1.68 eV, against this structure's 0.15.", "reaction_energies_eV (negative is downhill)": [{"reaction": "Se(surface) + H₂O(g) → O(surface) + H₂Se(g)", "mean_from_the_starting_surface": {"r²SCAN+rVV10": 1.89, "RPBE": 1.66, "rev-vdW-DF2": 1.82, "HSE06": 2.11}, "methods_on_its_sign": "they agree", "mean_from_12_to_16_in_the_cell": {"r²SCAN+rVV10": 2.36, "HSE06": 2.51}}, {"reaction": "Se(surface) + 1/2 O₂(g) → O(surface) + 1/2 Se₂(g)", "mean_from_the_starting_surface": {"r²SCAN+rVV10": -0.16, "HSE06": 0.02}, "methods_on_its_sign": "too near zero to tell"}], "taking_off_an_atom": {"about": "The energy to take one atom of the surface into the gas, alone or with ligands from within 5 Å. PET-MAD-S ranked up to 12 unlike atoms that have enough within that reach, mostly with only their own and the nearest others, and DFT relaxed what the easiest of those left behind. That had no further search, so each value is an upper bound on its reaction's energy in this cell. A lone atom was taken from a modified site. Bonds and moves are net changes, since a like atom can drop into the hole. Only these products were tried.", "from_this_surface": [{"leaves_as": "WO₃(g)", "its_unpaired_electrons_in_r²SCAN+rVV10": 0, "energy_eV": {"r²SCAN+rVV10": 9.39, "RPBE": 6.8, "rev-vdW-DF2": 8.55, "HSE06": 8.35}, "methods_on_the_sign": "they agree", "bonds_cut": {"W–O": 4, "Se–W": 3}, "its_ligands": "It had 3 of its 3 ligands already.", "atoms_tried": 2, "largest_move_of_the_rest_Å": 0.74}], "from_the_starting_surface": [{"leaves_as": "Se(g)", "its_unpaired_electrons_in_r²SCAN+rVV10": 2, "energy_eV": {"r²SCAN+rVV10": 5.79, "RPBE": 4.7, "rev-vdW-DF2": 5.65, "HSE06": 5.54}, "methods_on_the_sign": "they agree", "bonds_cut": {"Se–W": 3}, "atoms_tried": 1, "largest_move_of_the_rest_Å": 0.08}]}, "the_modified_layer": {"about": "All in r²SCAN+rVV10, as means over each group. For the surface's own atoms, two numbers are the values before and after the modification. Bonds are judged by distance. A back bond joins two of the starting surface's atoms, other than H and terminal groups, and counts as broken once it's 25% longer or another atom has gone into it. ICOHP (more negative for a stronger covalent bond, and not a bond energy) and the bond order ICOBI come from our DFT code's own, still provisional projection, and compare only between bonds of the same elements. Bader's charges are left out where their basins are in doubt. Löwdin's depend on the projection, and show only trends.", "added_atoms": [{"atoms": "8 O, bonded to 2 W", "height_over_those_Å": 0.76, "Bader_charge_e": -1.13, "Löwdin_charge_e": -0.69, "O–W": {"length_Å": 2.04, "range_Å": [1.89, 2.19], "ICOHP_eV": -5.18, "ICOBI": 0.72}}, {"atoms": "8 O, bonded to 3 W", "height_over_those_Å": 1.11, "Bader_charge_e": -1.14, "Löwdin_charge_e": -0.65, "O–W": {"length_Å": 2.09, "range_Å": [2.06, 2.15], "ICOHP_eV": -4.05, "ICOBI": 0.56}}], "lowest_and_highest_added_atom_over_the_starting_top_Å": [-0.84, -0.49], "mean_distance_to_the_nearest_like_added_atom_Å": {"O": 2.98}, "the_surface's_atoms": [{"atoms": "8 W, bonded to 2 O of the added atoms", "rise_Å": 0.06, "Bader_charge_e": [1.18, 1.45], "change_of_Löwdin_charge_e": 0.4, "back_bonds_an_atom": {"before": 6.0, "kept": 3.0, "lost_in_the_exchange": 3.0}, "kept_back_bonds": {"to": "Se", "length_Å": [2.53, 2.595], "ICOHP_eV": [-3.38, -3.18], "ICOBI": [0.654, 0.651]}}, {"atoms": "8 W, bonded to 3 O of the added atoms", "rise_Å": 0.07, "Bader_charge_e": [1.18, 1.96], "change_of_Löwdin_charge_e": 0.76, "back_bonds_an_atom": {"before": 6.0, "kept": 3.0, "lost_in_the_exchange": 3.0}, "kept_back_bonds": {"to": "Se", "length_Å": [2.53, 2.59], "ICOHP_eV": [-3.38, -3.26], "ICOBI": [0.654, 0.675]}}], "broken_back_bonds_in_the_cell": 0}, "levels_eV": {"about": "The edges are the highest filled and lowest empty levels on the mesh, from the vacuum over the top face.", "edges": {"r²SCAN+rVV10": {"before": {"whole_slab": [-5.35, -3.65]}, "after": {"whole_slab": [-5.3, -4.56]}}, "HSE06": {"before": {"whole_slab": [-5.48, -3.44]}, "after": {"whole_slab": [-5.52, -4.37]}}}, "rise_of_the_vacuum_level_over_the_held_atoms'_potential": {"r²SCAN+rVV10": 0.15, "RPBE": 0.18, "rev-vdW-DF2": 0.28, "HSE06": 0.21}}, "other_structures": {"others_that_r²SCAN+rVV10_relaxed_to_within_0.01_to_0.2_eV_a_cell": 2, "some_with_other_sites_or_bonds (which needn't be the next lowest)": [{"r²SCAN+rVV10_energy_above_this_one_eV_a_cell": 0.16, "added_atoms": "16 O bonded to 3 W. Broken bonds of the surface's own: 0."}, {"r²SCAN+rVV10_energy_above_this_one_eV_a_cell": 1.86, "added_atoms": "10 O bonded to 3 W; 5 O bonded to 2 W; 1 O bonded to 1 W. Broken bonds of the surface's own: 1."}]}, "structure": {"about": "Relaxed in r²SCAN+rVV10, in Cartesian Å, and without its 0 deepest atoms.", "cell": [[13.2, 0.0, 0.0], [-6.6, 11.431, 0.0], [0.0, 0.0, 23.0]], "added": ["O 1.85 8.35 4.84", "O 6.80 5.49 4.84", "O -3.00 5.65 4.84", "O 5.25 8.51 4.84", "O 1.95 2.79 4.84", "O 0.30 11.37 4.84", "O -1.45 2.64 4.84", "O -3.10 11.21 4.84", "O 8.41 2.48 4.50", "O 3.46 5.34 4.50", "O 10.31 0.05 4.50", "O -1.49 8.20 4.50", "O 5.36 2.91 4.50", "O 0.40 5.76 4.50", "O 6.76 11.06 4.50", "O -4.54 8.62 4.50"], "others": ["W 5.15 4.95 3.74", "W 10.10 2.09 3.74", "W -3.36 7.35 3.74", "W 6.54 1.64 3.74", "W 0.20 7.81 3.74", "W 4.89 10.21 3.74", "W 1.59 4.49 3.74", "W -4.75 10.67 3.74", "W 1.60 10.07 3.73", "W 6.55 7.21 3.73", "W -1.70 4.35 3.73", "W 3.63 7.87 3.73", "W 8.58 5.01 3.73", "W -1.32 10.73 3.73", "W 3.25 1.50 3.73", "W 0.33 2.15 3.73", "Se 8.25 0.95 2.00", "Se 8.25 6.67 2.00", "Se 6.60 3.81 2.00", "Se 4.95 6.67 2.00", "Se 9.90 3.81 2.00", "Se 3.30 9.53 2.00", "Se -1.65 6.67 2.00", "Se 0.00 9.53 2.00", "Se 3.30 3.81 2.00", "Se 1.65 6.67 2.00", "Se -3.30 9.53 2.00", "Se 11.55 0.95 2.00", "Se 6.60 9.53 2.00", "Se 4.95 0.95 2.00", "Se 0.00 3.81 2.00", "Se 1.65 0.95 2.00"]}, "run_times": ["r²SCAN+rVV10 relaxation of the starting surface in our DFT code, with other functionals' single points (48 atoms): 1,928 s on 16 vCPUs (AMD EPYC 9755).", "r²SCAN+rVV10 relaxations of a gas in our DFT code, with other functionals' single points, 6 runs (1 to 4 atoms): 143 to 1,272 s each on 8 vCPUs (AMD EPYC, AMD EPYC 9755, Intel Xeon).", "relaxations with the treatment undone, on the learned potential PET-MAD-S (1.6): 40 s on 16 vCPUs (AMD EPYC 9755).", "r²SCAN+rVV10 relaxations of the surfaces that products leave behind, in our DFT code, with other functionals' single points, 2 runs (44 to 47 atoms): 2,193 to 5,241 s each on 16 vCPUs (AMD EPYC 9755).", "HSE06 single points in our DFT code, from r²SCAN+rVV10's states, 2 runs (44 to 47 atoms): 87 to 90 s each on one H100.", "basin hopping on the learned potential PET-MAD-S (1.6), 2 runs (48 atoms): 4,694 to 5,547 s each on 16 vCPUs (AMD EPYC 9755).", "r²SCAN+rVV10 relaxations of a coverage's candidates in our DFT code, with other functionals' single points, 2 runs (48 atoms): 1,983 to 17,437 s each on 16 vCPUs (AMD EPYC 9755).", "relaxations with a learned potential, and not DFT (48 atoms): 1 s on one shared H100."]}